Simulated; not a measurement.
{"formula": "Zr2Cr4Fe3C3", "space_group": "C2/c", "property": "electric field gradients and quadrupole couplings", "method": {"name": "r²SCAN", "program": "dft", "known_error": "In our tests on 74 crystals, none a known magnet or with a U, 83 quadrupole couplings lay typically 10% from the measured ones, but small ones can be far off, and in four salts with nearly degenerate d orbitals Fe's Mössbauer splittings were mostly 1.6 to 3 times too large."}, "notes": ["The gradients are for atoms at rest. Vzz is the tensor's principal value of largest size. A coupling is the size of eQVzz/h, for the isotope's tabulated quadrupole moment Q (Stone, IAEA, INDC(NDS)-0833, 2021). A site's number counts its element's sites in the structure's order.", "The gradients are those of the magnetic state, whose order, uneven filling of the orbitals or slight distortion can give a site a gradient or an asymmetry that the structure's symmetry forbids. Where it makes a site's atoms differ, the largest is given. An NQR line leaves out the hyperfine field of that order, which would split it.", "The remaining notes are on the crystal's structure and ground state.", "r²SCAN puts the magnetic metals Cr, Fe and Co too low in energy beside many of their compounds, so one that has been made can seem unstable, most of all where that element is among its competing phases.", "r²SCAN can give a metal moments that are too large, or that the real one lacks, and can choose the wrong order."], "caution": "Some of these results are doubtful; see the notes after them.", "values": {"sites": {"Zr": {"Vzz_1e21_V_per_m2": 4.16, "asymmetry": 0.47, "isotope": "91Zr", "quadrupole_coupling_size_MHz": 17.7, "highest_NQR_line_MHz": 5.1}, "Cr1": {"Vzz_1e21_V_per_m2": -1.47, "asymmetry": 0.84, "Vzz_axis": "at 77° to its shortest bond (to C)", "isotope": "53Cr", "quadrupole_coupling_size_MHz": 5.33, "highest_NQR_line_MHz": 2.96}, "Cr2": {"Vzz_1e21_V_per_m2": -1.42, "asymmetry": 0.85, "Vzz_axis": "at 78° to its shortest bond (to C)", "isotope": "53Cr", "quadrupole_coupling_size_MHz": 5.15, "highest_NQR_line_MHz": 2.87}, "Fe1": {"Vzz_1e21_V_per_m2": 3.78, "asymmetry": 0.87}, "Fe2": {"Vzz_1e21_V_per_m2": 3.95, "asymmetry": 0.94}, "C1": {"Vzz_1e21_V_per_m2": 0.95, "asymmetry": 0.5}, "C2": {"Vzz_1e21_V_per_m2": -0.74, "asymmetry": 0.5}}}, "structure": {"cell": {"a": 8.824, "b": 5.098, "c": 13.064, "beta": 103.31}, "sites": [["Zr", "8f", 0.0404, 0.0814, 0.8797], ["Cr", "8f", 0.1092, 0.4068, 0.0781], ["Cr", "8f", 0.2287, 0.42, 0.4218], ["Fe", "4e", 0, 0.4215, 0.25], ["Fe", "8f", 0.2478, 0.1622, 0.2507], ["C", "4c", 0.25, 0.25, 0], ["C", "8f", 0.0869, 0.2606, 0.5]], "relaxed_in": "r²SCAN", "starting_structure": "a calculated one from the Open Quantum Materials Database"}, "ground_state": {"method": "r²SCAN", "program": "dft", "energy_above_hull_meV_per_atom": 141, "magnetic_order": "ferromagnetic"}, "notes_on_the_results": {"notes": ["By Löwdin's projections, Cr1's d orbitals hold 5.16 electrons, and dxy + dx²−y² − (dxz + dyz)/2 − dz² is −0.06, with z along the axis of Vzz; Cr2's d orbitals hold 5.16 electrons, and dxy + dx²−y² − (dxz + dyz)/2 − dz² is −0.06, with z along the axis of Vzz. These counts move charge from anions to cations, so they compare only between sites with like neighbours, and to about 0.03 electron. A positive imbalance makes Vzz more positive, but uneven p orbitals, which aren't counted, often outweigh it.", "At Zr, Fe1, Fe2, C1 and C2, a coarser mesh of k-points may change the gradient by up to a quarter, or by 0.04 × 10²¹ V/m² where it is small.", "Where the asymmetry is near 1, Vzz's sign and axis say little."]}, "run_times": {"this_property": ["r²SCAN single point with electric field gradients, 2 runs (24 atoms, spin-polarised): 5.0 min (300 k-points) and 6.5 min (672 k-points) on 16 vCPUs (Intel Xeon).", "r²SCAN single point (24 atoms, 336 k-points, spin-polarised): 6.6 min on 16 vCPUs (Intel Xeon).", "Together these used 4.8 vCPU-hours."]}}